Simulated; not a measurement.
{"formula": "Mn2FeTi3(PO4)6", "space_group": "R3", "property": "band gap", "method": {"name": "HSE06, without phonons or spin–orbit coupling", "program": "dft", "known_error": "In our tests on 44 magnetic insulators of 3d metals, HSE06 missed the measured gap, mostly an edge of absorption, by 0.7 eV on average, and was usually too wide."}, "notes": ["HSE06 can hold up moments and open a false gap in a compound that is really a metal, as many with one d electron or a mixed valence are.", "Coordinates of k are in the reciprocal axes of the conventional cell.", "The remaining notes are on the crystal's structure and ground state.", "r²SCAN+U can choose the wrong magnetic order, or give one to a crystal that really has none."], "caution": "The crystal's structure or ground state is in some doubt; see the notes after the results.", "structure": {"cell": {"a": 8.612, "c": 20.881}, "sites": [["Mn", "3a", 0, 0, 0.0012], ["Mn", "3a", 0, 0, 0.4967], ["Fe", "3a", 0, 0, 0.1398], ["Ti", "3a", 0, 0, 0.3481], ["Ti", "3a", 0, 0, 0.6421], ["Ti", "3a", 0, 0, 0.8529], ["P", "9b", 0.0372, 0.3693, 0.9105], ["P", "9b", 0.0455, 0.6734, 0.4127], ["O", "9b", 0.0008, 0.1885, 0.3033], ["O", "9b", -0.0068, 0.807, 0.8069], ["O", "9b", 0.0079, 0.2136, 0.1824], ["O", "9b", 0.0245, 0.1842, 0.9185], ["O", "9b", 0.0216, 0.8393, 0.4177], ["O", "9b", 0.1647, 0.6961, 0.3548], ["O", "9b", 0.1631, 0.6974, 0.7365], ["O", "9b", 0.1596, 0.4914, 0.245]], "relaxed_in": "r²SCAN+U (U = 1.7 eV on Mn, 2.5 eV on Fe and 1.4 eV on Ti)", "starting_structure": "a calculated one from the Materials Project"}, "values": {"band_gap_eV": 1.09, "gap_type": "direct", "valence_top_at": "Γ", "conduction_bottom_at": "Γ", "least_direct_gap_eV": 1.09, "sizes_of_the_largest_moments_within_atomic_spheres_μB": {"Mn": 4.36, "Fe": 3.47}}, "ground_state": {"method": "r²SCAN+U", "program": "dft", "energy_above_hull_meV_per_atom": 13, "band_gap_eV": 0.59, "magnetic_order": "ferromagnetic", "kind_of_order_is_decided_in_this_method": false}, "notes_on_the_results": {"notes": ["Both edges belong to the minority spin.", "The valence bands are as high at the zone-boundary point k = (0, 0.5, 1), to within 0.01 eV.", "The remaining notes are on the crystal's structure and ground state.", "The magnetic order is undecided, since the lowest states are too close to rank with confidence."]}, "run_times": {"this_property": ["HSE06 single point with band energies (36 atoms, 16 k-points, bands at 2 k-points, spin-polarised): 2.2 min on 16 vCPUs (AMD EPYC)."]}}